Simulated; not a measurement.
{"formula": "FeNi6Cu", "space_group": "P4/mmm", "property": "magnetic moments under pressure", "method": {"name": "r²SCAN, from cells of slightly less and more volume with the shape and atoms relaxed, at 0 K", "program": "dft", "known_error": "In our tests of r²SCAN on three strongly magnetic metals, the net moment's fall with pressure was within 12% of the measured one in two of them, but three times too small in YFe₂, and in 29 crystals whose d ln m/d ln V was 1 or more, another meta-GGA found no magnetic order in half, and typically differed by a factor of two in the rest."}, "notes": ["The remaining notes are on the crystal's structure and ground state.", "r²SCAN puts the magnetic metals Cr, Fe and Co too low in energy beside many of their compounds, so one that has been made can seem unstable, most of all where that element is among its competing phases.", "r²SCAN can give a metal moments that are too large, or that the real one lacks, and can choose the wrong order."], "structure": {"cell": {"a": 3.507, "c": 6.996}, "sites": [["Fe", "1a", 0, 0, 0], ["Ni", "1c", 0.5, 0.5, 0], ["Ni", "1d", 0.5, 0.5, 0.5], ["Ni", "4i", 0, 0.5, 0.248], ["Cu", "1b", 0, 0, 0.5]], "relaxed_in": "r²SCAN", "starting_structure": "a calculated one from the Alexandria database"}, "values": {"log_moment_slope_with_log_volume": 0.63, "hydrostatic_bulk_modulus_GPa": 208}, "ground_state": {"method": "r²SCAN", "program": "dft", "energy_above_hull_meV_per_atom": 24, "magnetic_order": "ferromagnetic"}, "notes_on_the_results": {"notes": ["With 2% less and more volume (steps of 0.02 in ln V), and the shape and atoms relaxed, in the same magnetic order, the pressure changes by +4.36 and −3.95 GPa, which is a bulk modulus of 208 GPa. Each 1% of volume changes a by 0.33% and c by 0.34%.", "The integral of the spin density's size, which is 1.04 μB per atom, changes by −1.23% when squeezed and by +1.31% when stretched, so d ln m/d ln V is 0.63. The net moment changes by −0.066 and +0.074 μB per formula unit."]}, "run_times": {"this_property": ["r²SCAN relaxation in a fixed cell, 7 runs (8 atoms, 980 k-points, spin-polarised): from 14 s (1 step) to 24 s (3 steps) on 16 vCPUs (AMD EPYC), summing to 2.0 min."]}}